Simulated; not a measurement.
{"formula": "CaTi(PO4)2", "space_group": "C2/m", "property": "Seebeck coefficient against doping and temperature", "of": {"carriers": "electrons"}, "method": {"name": "Boltzmann equation at a constant relaxation time, on r²SCAN's bands with spin–orbit coupling", "program": "The DFT code and BoltzTraP2 26.3.1", "known_error": "In our only tests with gaps over 1 eV in r²SCAN, on three oxides and TiCoSb, whose gaps reach 2.2 eV, it fell short of all 14 measured coefficients, typically by a third."}, "notes": ["BoltzTraP2 interpolated the bands from 290 k-points that symmetry leaves distinct, and misses further points near the edges by about 1 meV.", "Each mass is that of one parabolic band with as many electrons and the same conductivity or Seebeck coefficient.", "While one sign of carrier conducts, the coefficient depends on how the relaxation time changes with energy, and not on its length. The second set of values has scattering in proportion to the density of states, which in doped crystals missed measurements by more, nearly always falling short, and sometimes had the wrong sign.", "Doping only moves the Fermi level in the static crystal's bands, which is crude at 10²¹ per cm³. Phonon drag and polarons are left out, and whether the crystal can be so doped or so heated isn't calculated.", "The remaining notes are on the crystal's structure and ground state.", "The gap in r²SCAN is typically 20 to 30% too narrow, by our tests."], "caution": "Some of these results are doubtful; see the notes after them.", "structure": {"cell": {"a": 7.987, "b": 5.233, "c": 6.999, "beta": 91.61}, "sites": [["Ca", "2a", 0, 0, 0], ["Ti", "2c", 0, 0, 0.5], ["P", "4i", 0.3604, 0, 0.7278], ["O", "4i", 0.2309, 0, 0.5612], ["O", "4i", 0.2866, 0, 0.9223], ["O", "8j", 0.0287, 0.2578, 0.2961]], "relaxed_in": "r²SCAN", "starting_structure": "a calculated one, made by putting other elements into a structure from the Materials Project or the Crystallography Open Database and relaxing it with the learned potential PET-OMat"}, "values": {"net_doping_per_cm3": [1e+18, 1e+19, 1e+20, 1e+21], "seebeck_coefficient_microvolt_per_K": {"300 K": [-735, -537, -340, -146], "600 K": [-780, -582, -383, -181], "900 K": [-799, -601, -402, -200]}, "seebeck_coefficient_with_scattering_by_density_of_states_microvolt_per_K": {"300 K": [-687, -489, -298, -144], "600 K": [-775, -577, -379, -184], "900 K": [-797, -599, -400, -199]}, "seebeck_coefficient_by_axis_microvolt_per_K": {"best conducting": {"300 K": [-741, -543, -346, -151], "600 K": [-783, -585, -386, -183], "900 K": [-800, -601, -402, -200]}, "second": {"300 K": [-684, -486, -288, -89], "600 K": [-736, -538, -339, -140], "900 K": [-773, -575, -376, -180]}, "third": {"300 K": [-662, -464, -266, -71], "600 K": [-736, -538, -340, -152], "900 K": [-834, -635, -439, -262]}}, "conductivity_over_relaxation_time_1e18_per_ohm_m_s": {"300 K": [0.0083, 0.083, 0.82, 7.7], "600 K": [0.0068, 0.068, 0.68, 6.4], "900 K": [0.0056, 0.056, 0.56, 5.2]}, "conductivity_over_relaxation_time_by_axis_1e18_per_ohm_m_s": {"best conducting": {"300 K": [0.022, 0.22, 2.2, 21], "600 K": [0.019, 0.19, 1.9, 18], "900 K": [0.016, 0.16, 1.6, 15]}, "second": {"300 K": [0.0015, 0.015, 0.15, 1.0], "600 K": [0.00083, 0.0083, 0.081, 0.66], "900 K": [0.00058, 0.0058, 0.057, 0.49]}, "third": {"300 K": [0.00087, 0.0086, 0.081, 0.5], "600 K": [0.00042, 0.0042, 0.041, 0.32], "900 K": [0.00033, 0.0033, 0.033, 0.3]}}, "fermi_level_above_the_conduction_band_bottom_eV": {"300 K": [-0.15, -0.1, -0.03, 0.04], "600 K": [-0.37, -0.25, -0.13, 0.01], "900 K": [-0.59, -0.41, -0.23, -0.04]}, "conductivity_mass_in_electron_masses": {"300 K": [3.4, 3.4, 3.4, 3.7], "600 K": [4.1, 4.1, 4.1, 4.4], "900 K": [5.0, 5.0, 5.1, 5.4]}, "seebeck_mass_in_electron_masses": {"300 K": [6.5, 6.5, 6.5, 5.9], "600 K": [4.6, 4.6, 4.6, 4.1], "900 K": [3.6, 3.6, 3.5, 3.2]}, "highest_power_factor_over_relaxation_time_1e10_W_per_m_K2_s": {"300 K": 17, "600 K": 21, "900 K": 21}, "doping_at_that_power_factor_per_cm3": {"300 K": 7e+20, "600 K": 9e+20, "900 K": 1e+21}, "seebeck_coefficient_at_that_power_factor_microvolt_per_K": {"300 K": -175, "600 K": -192, "900 K": -200}, "gap_of_these_bands_eV": 2.77}, "ground_state": {"method": "r²SCAN", "program": "dft", "energy_above_hull_meV_per_atom": 9, "magnetic_order": "none"}, "notes_on_the_results": {"notes": ["The bands have a gap of 2.77 eV, against a gap of 2.77 eV without spin–orbit coupling.", "Within 0.3 eV of their bottom, the conduction bands have minima at the zone-boundary point k = (1, 0, 0) (one valley) and at the zone-boundary point k = (1, 0, −0.5) (one valley, 0.27 eV higher). Here k is in the reciprocal axes of the conventional cell. Valleys with a barrier of under 15 meV between them count as one.", "The values without an axis are for grains of all orientations side by side. In so low a symmetry the axes are the conductivity's principal ones, which are found anew at each doping and temperature. It can conduct under 5% as well along the second and along the third as it does at best, so the coefficient there is of little use.", "The highest power factor is sought among the dopings of 10¹⁷ to 10²¹ per cm³ that give the coefficient the carriers' own sign, and leave the Fermi level within 0.5 eV of the gap. At 900 K it is still rising at one of those limits."]}, "run_times": {"this_property": ["r²SCAN+SOC single point with band energies, 2 runs (12 atoms, 60 k-points): 12 s (bands at 82 k-points) and 31 s (bands at 240 k-points) on 16 vCPUs (Intel Xeon).", "BoltzTraP2, band interpolation and Boltzmann transport (12 atoms, 9 bands, 290 irreducible k-points): 6 s on 4 vCPUs (Intel Xeon).", "BoltzTraP2, band interpolation and search for valleys (12 atoms, 9 bands, 290 irreducible k-points): 2 s on 4 vCPUs (Intel Xeon).", "Together these used 12 vCPU-minutes."]}}